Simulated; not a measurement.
{"molecule": "N2H2", "what": "The cross section and rate for the ionisation of diazene by electrons, with its polarisability, in the gas", "formula": "H2N2", "smiles": "N=N", "about": "Each species is calculated as one molecule in vacuum, in its lowest form found. Molecules are chosen to fill series, and some have never been made.", "series": ["The ions of N2Hₙ, in the gas", "The ions of the imines X=NH, in the gas"], "method": {"structure": "The lowest form found of the neutral, a singlet, from starts that the learned potential OrbMol-v2 proposed. It was relaxed in ωB97X-D3(BJ), in PySCF.", "cross_section": "The binary-encounter-Bethe (BEB) model of Kim and Rudd (Phys. Rev. A 50, 3954), a formula with no fitted constant, on the binding and kinetic energies of Hartree–Fock orbitals from PySCF 2.15.1. Those are in def2-TZVP. The level with the largest share (100%) of the orbital that ωB97X-D3(BJ)'s ion lacks is moved to ωB97M-V's vertical ionisation energy, as is any that lies above that, and the others keep Hartree–Fock's energies, which are often too deep. The rates depend strongly on those levels, so they're rougher than the peak. It's the total over all the ions that a collision gives, but leaves out excitation followed by autoionisation. Orbitals of like energies are listed together.", "on_G₀W₀'s_levels": "The same sum, on ωB97X-D3(BJ)'s orbitals in that basis, with their binding energies from PySCF's G₀W₀ (density-fitted, by analytic continuation), and with no level moved. Each estimates a band of the photoelectron spectrum, without spin–orbit coupling, though beyond about 20 eV a real band often breaks up into satellites. Levels that DFT puts deeper than 40 eV only keep DFT's energies, and are marked so. A level's make-up is Löwdin's, in the free atoms' orbitals.", "dipole_and_polarisability": "ωB97M-V without its VV10 term, in PySCF, with all electrons in x2c-TZVPPall and diffuse functions. The polarisability is the electronic part alone, from the dipole in small static fields."}, "checks_against_measurements": ["On 13 measured peak cross sections of main-group molecules (etchants, CO2 and halides of Si, Ga, Ge and Sn), BEB on Hartree–Fock's levels is off by a mean of 1.54 Å² (20.6%), and it misses the limits that were set beforehand (20% in values, 50% in their differences, and 85% of those with the right sign). Its mean signed error is -9.8%, and its largest is 3.71 Å². Its differences between related molecules are 38% off, and 10 of the 11 that are clearly not zero have the right sign. On those 13, BEB on G₀W₀'s levels is off by 22.7%, and misses the limits too. On 7 more (alcohols, oxides of nitrogen and C2H2), which are too few to judge, the two are off by 12.5% and 20.6%, or 16.1% and 19.5% with a rough value for SiMe4.", "The rates, and the cross sections away from the peak, aren't checked.", "On 240 measured photoelectron bands up to 20 eV, of 50 small closed-shell molecules with no metal (matched in order), G₀W₀ is off by a mean of 0.24 eV (1.6%) and at most 1.0 eV, which passes the limit of 3% that was set beforehand. On 58 measured first bands of closed shells, many with heavy atoms, G₀W₀ is off by a mean of 0.15 eV (1.3%) and at most 0.5 eV, which passes the limit of 3% that was set beforehand. Radicals' aren't checked.", "On 16 measured polarisabilities (of hydrides, halides, three metallocenes and OsO4), ωB97M-V is off by a mean of 0.31 Å³ (3.6%), which passes the limit of 6% that was set beforehand, as do its trends. Its mean signed error is -2.2%, and its largest is 0.93 Å³. Its differences between related molecules are 11% off, and 23 of the 23 that are clearly not zero have the right sign."], "vertical_ionisation_energy_eV": {"ωB97M-V": 10.24, "PBE0-D3(BJ)": 10.13, "r²SCAN-D4": 9.99, "B2GP-PLYP-D3(BJ)": 10.05, "CCSD(T)": 10.15}, "Hartree–Fock_orbitals_[binding_eV,kinetic_eV,electrons]": [[11.1, 49.5, 2, "moved to the ionisation energy"], [14.2, 39.8, 2], [17.7, 46.5, 2], [18.3, 46.7, 2], [25.5, 49.7, 2], [37.1, 58.5, 2], [425.3, 602.1, 4]], "BEB_cross_section_Å²": {"12 eV": 0.169, "15 eV": 0.488, "20 eV": 1.2, "30 eV": 2.46, "50 eV": 3.67, "70 eV": 4.04, "100 eV": 4.06, "200 eV": 3.38, "500 eV": 2.05, "1000 eV": 1.26}, "its_peak": {"eV": 86, "Å²": 4.09}, "BEB_rate_coefficient_for_Maxwellian_electrons_m³_per_s": {"kT = 2 eV": {"value": 8.3e-17, "with_the_methods'_highest_and_lowest_ionisation_energies": [8.3e-17, 9.6e-17]}, "kT = 3 eV": {"value": 6.8e-16, "with_the_methods'_highest_and_lowest_ionisation_energies": [6.8e-16, 7.5e-16]}, "kT = 5 eV": {"value": 4.5e-15, "with_the_methods'_highest_and_lowest_ionisation_energies": [4.5e-15, 4.8e-15]}, "kT = 10 eV": {"value": 2.5e-14, "with_the_methods'_highest_and_lowest_ionisation_energies": [2.5e-14, 2.6e-14]}}, "on_G₀W₀'s_levels": {"G₀W₀_levels_[binding_eV,kinetic_eV,electrons,make-up]": [[10.3, 50.3, 2, "75% N 2p"], [14.5, 42.8, 2, "98% N 2p"], [15.9, 48.3, 2, "77% N 2p, 20% N 2s"], [17.4, 47.0, 2, "66% N 2p, 27% H 1s"], [23.3, 49.8, 2, "38% N 2s, 36% N 2p"], [32.5, 59.8, 2, "69% N 2s, 20% N 2p"], [393.7, 601.4, 4, "100% N 1s", "DFT's"]], "BEB_cross_section_Å²": {"12 eV": 0.164, "15 eV": 0.464, "20 eV": 1.27, "30 eV": 2.6, "50 eV": 3.88, "70 eV": 4.26, "100 eV": 4.28, "200 eV": 3.55, "500 eV": 2.16, "1000 eV": 1.32}, "its_peak": {"eV": 85, "Å²": 4.32}, "BEB_rate_coefficient_for_Maxwellian_electrons_m³_per_s": {"kT = 2 eV": 8.2e-17, "kT = 3 eV": 6.8e-16, "kT = 5 eV": 4.7e-15, "kT = 10 eV": 2.6e-14}, "agreement": "Its first level, at 10.26 eV, is within 1% of ωB97M-V's vertical ionisation energy. Its peak is 5% above that on Hartree–Fock's levels, and its rate at kT = 3 eV is 1% above theirs."}, "in_ωB97M-V": {"dipole_moment_D": 0.0, "mean_polarisability_Å³": 2.79}, "atoms_in_ωB97X-D3(BJ)_Å": "N 0.000 0.000 0.000; N 0.911 -0.488 0.673; H -0.886 -0.338 0.408; H 1.797 -0.150 0.265", "run_times": ["ωB97X-D3(BJ) relaxations of a neutral species, with its vibrations, and its single points in four functionals and with spin–orbit coupling, and its ions at that structure, its Hartree–Fock orbitals and its dipole in small fields, in PySCF (4 atoms): 44 s on 4 vCPUs (AMD EPYC).", "ωB97X-D3(BJ) single points of a neutral and its cation, with the neutral's Hartree–Fock orbitals and G0W0 levels, in PySCF (4 atoms): 7 s on 4 vCPUs (AMD EPYC)."]}